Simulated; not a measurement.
{"formula": "BPO4", "space_group": "I-4", "property": "relaxed structure and ground state", "method": {"name": "MS2", "program": "VASP 6.6.1", "in_general": "The crystal is relaxed with density functional theory in VASP, a plane-wave PAW code, using MS2, a meta-GGA functional, with spin. DFT starts from a learned potential's guess (PET-MAD or PET-OMat) where that lies near the starting structure, and from the starting structure too where the guess goes far. A few collinear magnetic orders are tried wherever a moment survives, and the relaxation keeps the starting symmetry unless such an order lowers it. All this is at 0 K, for perfectly ordered crystals, without zero-point energy, spin–orbit coupling, a Hubbard U or long-range dispersion forces. VASP gives the energies, forces and stresses, and our own optimiser moves the atoms and the cell, with the stress corrected for the finite cutoff. In our tests, runs on one structure settled in states up to 0.17 eV per atom apart, and volumes were up to 8% too small."}, "structure": {"cell": {"a": 4.347, "c": 6.625}, "sites": [["B", "2a", 0, 0, 0], ["P", "2c", 0, 0.5, 0.25], ["O", "8g", 0.1411, 0.241, 0.1233]], "relaxed_in": "MS2", "starting_structure": "a measured one from the Crystallography Open Database", "before_relaxation": {"space_group": "I-4", "cell": {"a": 4.332, "c": 6.64}, "sites": [["B", "2a", 0, 0, 0], ["P", "2c", 0, 0.5, 0.25], ["O", "8g", 0.138, 0.24, 0.119]]}}, "values": {"volume_Å3_per_atom": 10.43, "density_g_per_cm3": 2.81, "formation_energy_eV_per_atom": -2.357, "band_gap_eV": 8.06, "least_direct_gap_eV": 8.31, "magnetic_order": "none"}, "measured": ["Measured at an unlisted temperature: a = 4.332 Å and c = 6.640 Å (Zeitschrift für Physikalische Chemie, Abteilung B: Chemie der Elementarprozesse, Aufbau der Materie 24, 215, 1934; COD 1010299). Cells that old were often given in kX units, and so may be 0.2% too short. The relaxed volume is 0.5% larger. In the measured cell, the relaxed fractional coordinates put every atom within 0.04 Å of its measured place."], "notes_on_the_results": {"notes": ["Relaxed BPO₄: space group I-4, 6 atoms in the primitive cell, 10.43 Å³ per atom, 2.81 g/cm³", "Neighbours: B has 4 O at 1.46 Å. P has 4 O at 1.53 Å. O has 1 B at 1.46 Å and 1 P at 1.53 Å (B–O–P 132°).", "Formation energy: −2.357 eV per atom, from α-rhombohedral B (space group R-3m), black P (space group Cmce; measured enthalpies usually start from red P or else from white P, which lies higher) and O₂ molecules.", "Magnetism: no moments survive from a start with parallel spins.", "Band gap (MS2): 8.06 eV, indirect, from the zone-boundary point k = (0, 0, 1) to Γ. The least direct gap is 8.31 eV, at Γ. Here k is in the reciprocal axes of the conventional cell."]}, "run_times": {"this_calculation": ["VASP, MS2 single point, 2 runs (6 atoms): 39 s (75 k-points, spin-polarised, light settings) and 39 s (300 k-points) on 4 vCPUs.", "The learned potential PET-OMat, finite-difference Hessian to precondition DFT's relaxation (6 atoms): 9 s on 4 vCPUs (AMD EPYC).", "VASP, MS2 relaxation (6 atoms, 75 k-points, 3 steps): 60 s on 4 vCPUs (AMD EPYC).", "VASP, MS2 single point with band energies (6 atoms, 144 k-points, bands at 169 k-points): 87 s on 4 vCPUs (Intel Xeon).", "Together these used 16 vCPU-minutes."]}}